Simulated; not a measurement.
{"formula": "Sr4RhTaO8", "space_group": "Cmmm", "property": "point defect", "of": {"defect": "interstitial H"}, "method": {"name": "HSE06 supercell at one k-point, with the atoms held where r²SCAN left them after a search in PBEsol, and corrected for its size", "program": "VASP 6.6.1, with our DFT code for the band gap and the permittivities, and pydefect 0.10.1 for the correction"}, "notes": ["Charges from +1 to −1 were calculated, in a supercell of 84 atoms whose images lie 11.1 Å apart. There, at one mean-value k-point, away from Γ, VASP relaxed twelve defect structures with PBEsol, and then, with r²SCAN, the best at each charge that the defect held. A relaxation stops, often at its first step in the second functional, once it is predicted to gain under 4 meV more in the first or 8 meV in the second, and that gain is counted. One that runs out of steps may have up to 50 meV left. The size correction (after Kumagai and Oba) uses a static permittivity of 13 to 21 by axis.", "VASP then ran HSE06 on three of the defect's structures and on the perfect cell, with the atoms held. Those are the states that were stable in r²SCAN or might become so, and the hybrid hasn't tested any other charge. The valence-band top is the perfect cell's highest level, moved by r²SCAN's step from its k-point to the true top, and the gap of 3.5 eV is HSE06's by our DFT code. These values leave out spin–orbit coupling, which hardly changes the ground state's gap.", "Only its likeliest places were calculated, so a lower one may have been missed. Only the nearest neighbours are listed, so longer bonds may be left out.", "The remaining notes are on the crystal's structure and ground state.", "In our tests on compounds of Rh, Ir, Pd, Pt or Au with oxygen or a halogen, the gap in r²SCAN was typically 30 to 50% narrower than HSE06's, which may itself be too wide."], "caution": "Some of these results are doubtful; see the notes after them.", "structure": {"cell": {"a": 5.574, "b": 12.697, "c": 5.568}, "sites": [["Sr", "4i", 0, 0.3524, 0], ["Sr", "4j", 0, 0.1453, 0.5], ["Rh", "2a", 0, 0, 0], ["Ta", "2c", 0.5, 0, 0.5], ["O", "4i", 0, 0.1642, 0], ["O", "4j", 0, 0.34, 0.5], ["O", "8o", 0.2529, 0, 0.2539]], "relaxed_in": "r²SCAN", "starting_structure": "a guess, made by putting other elements into another crystal's structure, and relaxing or resizing it with learned potentials"}, "values": {"host_band_gap_eV": 3.5, "stable_charges": [1, 0, -1], "transition_levels": [{"charges": "+1/0", "above_valence_band_eV": 2.43, "below_conduction_band_eV": 1.07}, {"charges": "0/-1", "above_valence_band_eV": 2.5, "below_conduction_band_eV": 1.0}]}, "ground_state": {"method": "r²SCAN", "program": "our DFT code", "energy_above_hull_meV_per_atom": 0, "magnetic_order": "none"}, "notes_on_the_results": {"notes": ["As the Fermi level rises through the gap, the defect's charge goes from +1 to 0, then −1. (+1/0) lies 2.43 eV above the valence-band top and 1.07 eV below the conduction-band bottom. (0/−1) lies 2.50 eV above the valence-band top and 1.00 eV below the conduction-band bottom.", "Counting from the valence-band top, the study from r²SCAN's energies, in the same gap, has (+1/−1) at 2.43 eV.", "At a charge of +1, it has 1 O at 0.97 Å. At a charge of 0, with one unpaired electron and 67% of the atoms' spin on one Rh, it has 1 O at 1.00 Å, and one O atom has moved 0.7 Å away from it. At a charge of −1, it has 1 O at 1.05 Å, and one O atom has moved 1.4 Å off its site.", "The charge 0 is stable by only 0.03 eV, which is within this method's error, so it may not be stable at all. In such a compound of Rh and Ta, HSE06's gap may be too wide as well as too narrow, and the levels' depths err with it."], "on_the_method": {"known_error": "This sort of defect wasn't checked systematically, but donors' levels deeper than 0.1 eV were 0.3 eV from measured ones on average, and anion vacancies' 0.5 eV."}}, "run_times": {"this_property": ["Our DFT code, r²SCAN single point (14 atoms, 48 k-points): 13 s on 4 vCPUs (Intel Xeon).", "Our DFT code, HSE06 single point with band energies (14 atoms, 48 k-points, bands at 3 k-points): 2.2 min on 16 vCPUs (Intel Xeon).", "Our DFT code, r²SCAN single point with band energies (14 atoms, 162 k-points, bands at 4 k-points): 22 s on 4 vCPUs (Intel Xeon).", "Our DFT code, r²SCAN DFPT Γ-point phonons, permittivity and Born charges with their ground state (14 atoms, 96 k-points, further k-points of its own for the field's response): 52 s on 16 vCPUs (AMD EPYC).", "pydefect, finite-size charge corrections, 14 runs: 2 to 4 s each on 4 vCPUs, summing to 34 s.", "Its runs, timed or not, include those on the perfect crystal, and the semilocal search for the defect's structures."]}}